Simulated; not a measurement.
{"formula": "La4CoSi", "space_group": "P-1", "property": "orbital make-up of the electronic states", "method": {"name": "r²SCAN, with Löwdin's projections of the states", "program": "our DFT code", "known_error": "In our tests on 61 crystals, our DFT code and VASP agreed within 0.05 eV on a centre and 1 point on a share nine times in ten, but another choice of orbitals often changes a share by 10 to 60% of itself, and typically moves a centre by 0.1 eV, or by 0.3 for an early metal's d and 0.7 for a metal's p."}, "notes": ["Our DFT code projects the states on free atoms' orbitals, made orthogonal by Löwdin's method, and our own script averages over energy, so counts and shares are approximate.", "A shell's centre is the mean energy of the middle 80% of its filled states, over all its element's atoms, and its marks are the means around their 10% and 90% points. Its count includes its share of the bonds, so a formally empty shell has one too.", "Energies are from the Fermi level, and states are counted down to −12 eV, or −17 for La 5d and Si 3p. A shell may have gaps between its marks, so its centre is a mean and needn't be a level. Weight in a distant band can pull a mark far out, and the centre too.", "Densities of states are of both spins, and are converged to about 5%, except beside narrow peaks and in dips. Those at the Fermi level are averaged over about 0.1 eV, so beside a steep edge they take in its tail.", "The rest of the states lies in shells that aren't named, such as most elements' outer s, or in no orbital, as between the atoms. Most metals' empty p shells aren't projected on, so their neighbours' counts and shares take in part of that weight.", "The d shell of La is wide enough to take in part of the neighbours' states, so its weight in the filled states and at the Fermi level can be too high.", "The f shell of La is empty in the free atom, so its count is mixed in from other states, and its weight in the filled states and at the Fermi level depends much on the projection.", "The remaining notes are on the crystal's structure and ground state.", "r²SCAN puts the magnetic metals Cr, Fe and Co too low in energy beside many of their compounds, so one that has been made can seem unstable, most of all where that element is among its competing phases."], "caution": "The crystal's structure or ground state is in some doubt; see the notes after the results.", "structure": {"cell": {"a": 6.418, "b": 7.665, "c": 8.375, "alpha": 112.56, "beta": 104.38, "gamma": 99.57}, "sites": [["La", "2i", 0.0576, 0.2448, 0.3691], ["La", "2i", 0.2166, 0.3183, 0.8811], ["La", "2i", 0.3366, 0.9334, 0.1054], ["La", "2i", 0.372, 0.7239, 0.4105], ["Co", "2i", 0.1589, 0.9946, 0.4449], ["Si", "2i", 0.4095, 0.6276, 0.7515]], "relaxed_in": "r²SCAN", "starting_structure": "a calculated one from the Alexandria database"}, "values": {"filled_shells": {"La 5d": {"electrons_per_atom": 2.2, "centre_eV": -1.47, "lower_mark_eV": -3.6, "upper_mark_eV": -0.3}, "La 4f": {"electrons_per_atom": 0.2, "centre_eV": -1.23, "lower_mark_eV": -2.4, "upper_mark_eV": -0.2}, "Co 3d": {"electrons_per_atom": 7.9, "centre_eV": -1.75, "lower_mark_eV": -2.5, "upper_mark_eV": -0.9}, "Si 3p": {"electrons_per_atom": 2.9, "centre_eV": -1.72, "lower_mark_eV": -2.6, "upper_mark_eV": -0.7}}, "states_at_the_fermi_level_per_eV_per_atom": 0.78, "mean_states_per_eV_per_atom_in_ranges_from_the_fermi_level": {"−1.5 to 0 eV": 1.1, "−0.3 to 0 eV": 0.86, "0 to 0.3 eV": 0.85, "0 to 1.5 eV": 1.14}, "shares_at_the_fermi_level_percent": {"La 5d": 62, "Co 3d": 14, "La 4f": 6, "Si 3p": 5, "the rest": 13}, "states_at_the_fermi_level_per_eV_per_atom_of_its_element": {"La 5d": 0.73, "La 4f": 0.074, "Co 3d": 0.65, "Si 3p": 0.24}}, "ground_state": {"method": "r²SCAN", "program": "our DFT code", "energy_above_hull_meV_per_atom": 62, "magnetic_order": "antiferromagnetic", "kind_of_order_is_decided_in_this_method": false}, "notes_on_the_results": {"notes": ["Within 1.5 eV of the Fermi level the density of states, per eV and atom and averaged over about 0.1 eV, is highest (1.56) at −1.25 eV. It stays above half of that from −2.78 to −0.12 eV, which reaches beyond those 1.5 eV. Within 1.5 eV of the Fermi level it is lowest (0.76) at −0.05 eV.", "The remaining notes are on the crystal's structure and ground state.", "The crystal's relaxation began in space group C2/c with 12 atoms in the primitive cell, and didn't keep that symmetry.", "The magnetic order is undecided, since the lowest states are too close to rank with confidence. DFT often gives a metal weak moments that the real one lacks, so this one's may not be real."]}, "run_times": {"this_property": ["Our DFT code, r²SCAN single point with density of states, with its SCF unconverged (24 atoms, 90 k-points, 540-point k-mesh for the density of states, spin-polarised): 11 min on 16 vCPUs (Intel Xeon).", "Our DFT code, r²SCAN single point with density of states (24 atoms, 90 k-points, 540-point k-mesh for the density of states, spin-polarised): 12 min on 32 vCPUs (Intel Xeon).", "Together these used 9.5 vCPU-hours."]}}